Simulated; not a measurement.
{"formula": "Ba3V2O8", "space_group": "R-3m", "property": "the band gap in the modified Becke–Johnson potential, a semilocal stand-in for a hybrid", "method": {"name": "the mBJ potential, starting from the crystal as relaxed in r²SCAN", "program": "VASP 6.6.1", "run_in": "mBJ", "in_general": "Tran and Blaha's potential (2009) is made for gaps. It is self-consistent on the ground state's structure and magnetic order, without spin–orbit coupling. In our tests against measured gaps, it erred by 0.2 eV without bias for 29 common s–p semiconductors, where r²SCAN was 0.55 too low. mBJ averaged 0.7 too low for wide-gap insulators, 0.4 for empty d shells and 1.3 for copper(I). Open d shells can be far off. VASP gives the potential and its levels, and our own scripts find the band edges.", "caveats": ["The authors of mBJ fitted its two parameters to the measured band gaps of 23 solids, and this crystal may have been among them."]}, "values": {"band_gap_in_mBJ_in_eV": 4.42, "excess_of_the_least_direct_gap_over_the_band_gap_in_mBJ_in_eV": 0.12}, "structure": {"cell": {"a": 5.79, "c": 21.344}, "sites": [["Ba", "3a", 0, 0, 0], ["Ba", "6c", 0, 0, 0.2051], ["V", "6c", 0, 0, 0.4072], ["O", "6c", 0, 0, 0.3276], ["O", "18h", 0.161, 0.839, 0.5657]], "relaxed_in": "r²SCAN", "starting_structure": "a measured one from the Crystallography Open Database"}, "notes_on_the_results": {"notes": ["Band gap in mBJ, by VASP, on the structure that r²SCAN gave: 4.42 eV, indirect, from the zone-boundary point k = (0, 0, 1.5) to the zone-boundary point k = (0.5, 0, 0.5). The least direct gap is 4.55 eV, at the zone-boundary point k = (0.5, 0, 0.5). Here k is in the reciprocal axes of the conventional cell.", "The potential's strength c, which follows from the cell's mean of |∇ρ|/ρ, is 1.39. Becke and Johnson's own potential has c = 1.", "Band gap in r²SCAN itself, by our DFT code in the ground state: 4.19 eV, indirect, from the zone-boundary point k = (0, 0, 1.5) to the zone-boundary point k = (0.5, 0, 0.5)."]}, "run_times": {"this_calculation": ["VASP, mBJ ground state and band-edge search (13 atoms, 4×4×4 k-mesh): 12 min on 16 vCPUs (AMD EPYC)."]}}